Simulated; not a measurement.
{"formula": "K2NaUTe4", "space_group": "P2/m", "property": "effective masses", "method": {"name": "r²SCAN+rVV10 without spin–orbit coupling or phonons, as the bare bands' conductivity masses, averaged over each edge's carriers at 300 K", "program": "The DFT code and BoltzTraP2 26.3.1"}, "notes": ["A carrier's mass is the harmonic mean over directions.", "The distance to the next band is the least at one k-point, among the states within 0.1 eV of the edge.", "The moments are held in their order, which a real crystal may have lost at 300 K. Another order, even of nearly the same energy, can halve or double a heavy mass.", "Values are capped at 50 mₑ. A heavier mass is only rough, and the interpolation's noise can make it far too light.", "In reality an actinide's 5f bands are much changed by spin–orbit coupling and by correlation, which are left out, so the figures for any edge that is made of them are only a rough guide.", "The remaining notes are on the crystal's structure and ground state.", "A partly filled 5f shell has several states in r²SCAN, and a calculation can end in one that is up to 0.1 eV per atom above the lowest, with another gap and another ranking of the magnetic orders.", "The ground state's moments on uranium are the spins alone, without the orbital moments that spin–orbit coupling brings. The real moments on uranium, and their order, may be quite different, or they may vanish.", "r²SCAN+rVV10 can choose the wrong magnetic order, or give one to a crystal that really has none."], "caution": "Some of these results are doubtful; see the notes after them.", "structure": {"cell": {"a": 7.835, "b": 4.571, "c": 8.368, "beta": 107.71}, "sites": [["K", "1a", 0, 0, 0], ["K", "1e", 0.5, 0.5, 0], ["Na", "1f", 0, 0.5, 0.5], ["U", "1g", 0.5, 0, 0.5], ["Te", "2m", 0.2615, 0, 0.7098], ["Te", "2n", 0.2791, 0.5, 0.2932]], "relaxed_in": "r²SCAN+rVV10", "starting_structure": "a calculated one from the Alexandria database"}, "values": {"electron_mass_mₑ": 3.4, "electron_masses_by_direction_mₑ": {"along b": 1.2, "at 9° from a": 19, "at 9° from the normal to the ab plane": "over 50"}, "electron_density_of_states_mass_mₑ": 5.7, "effective_density_of_conduction_states_at_300_K_per_cm3": 3.4e+20, "distance_to_the_next_conduction_band_of_its_spin_eV": 0.06, "hole_mass_mₑ": 3.0, "hole_masses_by_direction_mₑ": {"at 10° from the normal to the ab plane": 2.2, "along b": 3.1, "at 10° from a": 4.1}, "hole_density_of_states_mass_mₑ": 4.2, "effective_density_of_valence_states_at_300_K_per_cm3": 2.2e+20, "distance_to_the_next_valence_band_of_its_spin_eV": 0.06}, "ground_state": {"method": "r²SCAN+rVV10", "program": "dft", "energy_above_hull_meV_per_atom": 54, "magnetic_order": "antiferromagnetic"}, "notes_on_the_results": {"notes": ["Electrons: 1.21 mₑ along b, 18.9 at 9° from a and over 69 at 9° from the normal to the ab plane, with a harmonic mean of 3.35. Their density-of-states mass, with all bands and valleys, is 5.68 mₑ. At the edge's own wavevector, the next band of its spin lies 0.27 eV higher. Among the states within 0.1 eV of the edge, that vertical distance falls to about 0.06 eV.", "The gap of these bands, 0.45 eV, is well under HSE06's, 1.03, so their edges may be other states than the real ones, or have other shapes.", "The magnetic cell is twice as large as the crystal's primitive cell. That folds the bands, so the next band can be the same one, brought from another wavevector.", "The remaining notes are on the crystal's structure and ground state.", "In r²SCAN+rVV10, a gap as narrow as this crystal's is often half the real one, or less."], "on_the_method": {"known_error": "We have no test on magnets or on bands as narrow as its electrons', whose masses depend strongly on the functional, and whose real carriers often hop as small polarons."}}, "run_times": {"this_property": ["r²SCAN+rVV10 single point with band energies, 6 runs (16 atoms, 64 k-points, spin-polarised): from 29 s (bands at 1 k-point) to 2.7 min (bands at 320 k-points) on 16 vCPUs, summing to 9.0 min.", "BoltzTraP2, band interpolation and Boltzmann transport (16 atoms, 18 bands, 536 irreducible k-points): 6 s on 4 vCPUs (AMD EPYC).", "Together these used 2.4 vCPU-hours."]}}